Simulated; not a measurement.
{"formula": "V2Te2O9", "space_group": "P2_1/c", "property": "point defect", "of": {"defect": "interstitial H"}, "method": {"name": "DD-RSH-CAM supercell at one k-point, with the atoms held where r²SCAN left them after a search in PBEsol, and corrected for its size", "program": "VASP 6.6.1, with our DFT code for the band gap and the permittivities, and pydefect 0.10.1 for the correction"}, "notes": ["Charges from +1 to −1 were calculated, in a supercell of 104 atoms whose images lie 12.0 Å apart. There, at one mean-value k-point, away from Γ, VASP relaxed eleven defect structures with PBEsol, and then, with r²SCAN, the best at each charge that the defect held. A relaxation stops, often at its first step in the second functional, once it is predicted to gain under 4 meV more in the first or 8 meV in the second, and that gain is counted. One that runs out of steps may have up to 50 meV left. The size correction (after Kumagai and Oba) uses a static permittivity of 14 to 22 by axis.", "VASP then ran DD-RSH-CAM on four of the defect's structures and on the perfect cell, with the atoms held. Those are the states that were stable in r²SCAN or might become so, and the hybrid hasn't tested any other charge. The valence-band top is the perfect cell's highest level, moved by r²SCAN's step from its k-point to the true top, and the gap of 4.3 eV is DD-RSH-CAM's by our DFT code. These values leave out spin–orbit coupling, which hardly changes the ground state's gap. DD-RSH-CAM's share of exact exchange falls from 100% at short range to 20% at long range, which is the inverse of the crystal's electronic permittivity, and is half way between at 0.4 Å. Where a band edge is made of d levels whose shell isn't full, DD-RSH-CAM's gap can be far too wide: by 1 to 3 eV in the monoxides from MnO to NiO (Liu et al., 2020, J. Phys.: Condens. Matter 32, 015502). In our tests it is 0.7 eV too wide in TiO₂, whose shell is empty, and in LiCoO₂, whose cobalt has no moment, it is 6.5 eV where HSE06 gives 4.2.", "Only its likeliest places were calculated, so a lower one may have been missed. Only the nearest neighbours are listed, so longer bonds may be left out.", "The remaining notes are on the crystal's structure and ground state.", "In our tests on thirteen oxides of pentavalent V, the gap in r²SCAN was from 13% narrower than the measured one to 30% wider, and more often wider."], "caution": "Some of these results are doubtful; see the notes after them.", "values": {"host_band_gap_eV": 4.29, "stable_charges": [1, 0], "transition_levels": [{"charges": "+1/0", "above_valence_band_eV": 1.24, "below_conduction_band_eV": 3.05}]}, "structure": {"cell": {"a": 7.23, "b": 9.583, "c": 10.112, "beta": 93.96}, "sites": [["V", "4e", -0.0012, 0.249, 0.0397], ["V", "4e", 0.2915, 0.537, 0.2645], ["Te", "4e", 0.1377, 0.0205, 0.2881], ["Te", "4e", 0.4565, 0.2207, 0.5623], ["O", "4e", 0.0727, 0.6378, 0.57], ["O", "4e", 0.0611, 0.6394, 0.3058], ["O", "4e", 0.0951, 0.0601, 0.6739], ["O", "4e", 0.1695, 0.1512, 0.4292], ["O", "4e", 0.1906, 0.6417, 0.9498], ["O", "4e", 0.2435, 0.1963, 0.125], ["O", "4e", 0.3472, 0.0422, 0.8983], ["O", "4e", 0.4081, 0.7024, 0.2802], ["O", "4e", 0.4452, 0.0418, 0.6433]], "relaxed_in": "r²SCAN", "starting_structure": "a measured one from the Crystallography Open Database"}, "ground_state": {"method": "r²SCAN", "program": "our DFT code", "energy_above_hull_meV_per_atom": 0, "magnetic_order": "none"}, "notes_on_the_results": {"notes": ["As the Fermi level rises through the gap, the defect's charge goes from +1 to 0. (+1/0) lies 1.24 eV above the valence-band top and 3.05 eV below the conduction-band bottom. No negative state was found to be stable in the gap.", "Counting from the valence-band top, the study from r²SCAN's energies, in HSE06's gap of 3.2 eV, has (+1/0) at 2.10 eV. That puts (+1/0) 1.13 eV below HSE06's conduction-band bottom.", "At a charge of +1, it has 1 O at 0.99 Å. At a charge of 0, with one unpaired electron and 90% of the atoms' spin on one V, it has 1 O at 0.98 Å.", "At a charge of 0, DD-RSH-CAM leaves a force of 1.7 eV/Å, net of any in the perfect cell, on an atom, so that state might gain up to some tenths of an eV by relaxing.", "In r²SCAN the lowest state at a charge of −1 came from the proton's own structure, and lies 0.31 eV below the best from the other starting structures. From +1 to that state the H stays bonded to O, and the highest filled orbital then has its largest share, 23%, on one V."], "on_the_method": {"known_error": "This sort of defect wasn't checked systematically, but donors' levels deeper than 0.1 eV were 0.4 eV from measured ones on average, and anion vacancies' 0.2 eV."}}, "run_times": {"this_property": ["Our DFT code, r²SCAN DFPT permittivity and Born charges with their ground state (52 atoms, 24 k-points, further k-points of its own for the field's response): 52 s on 16 vCPUs (AMD EPYC).", "Our DFT code, RPA@r²SCAN dielectric matrix at one q-point with its ground state (52 atoms, 2 k-points, 2,915 empty bands, 100 eV screening cutoff): 3.8 min on 16 vCPUs (AMD EPYC).", "Our DFT code, DD-RSH-CAM single point (52 atoms, 16 k-points): 6.9 min on 32 vCPUs (AMD EPYC).", "Our DFT code, DD-RSH-CAM's screened stand-in single point with band energies (52 atoms, 16 k-points, bands at 3 k-points): 7.7 min on 32 vCPUs (AMD EPYC).", "Our DFT code, r²SCAN single point (52 atoms, 16 k-points): 13 s on 16 vCPUs (AMD EPYC).", "Our DFT code, HSE06 single point with band energies (52 atoms, 16 k-points, bands at 3 k-points): 6.9 min on 32 vCPUs (AMD EPYC).", "Our DFT code, r²SCAN single point with band energies (52 atoms, 36 k-points, bands at 4 k-points): 22 s on 16 vCPUs (AMD EPYC).", "Our DFT code, r²SCAN DFPT Γ-point phonons, permittivity and Born charges with their ground state (52 atoms, 24 k-points, further k-points of its own for the field's response): 5.8 min on 16 vCPUs (AMD EPYC).", "pydefect, finite-size charge corrections, 15 runs: 2 to 4 s each on 4 vCPUs (AMD EPYC), summing to 37 s.", "Its runs, timed or not, include those on the perfect crystal, and the semilocal search for the defect's structures."]}}